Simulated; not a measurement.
{"formula": "Sr2NiTeO6", "space_group": "Fm-3m", "property": "phonon spectrum", "method": {"name": "harmonic phonons by finite displacements in r²SCAN+U", "program": "Our DFT code for the forces and phonopy 4.13 for the dynamical matrices, with our own scripts for the force constants, their interpolation and the sums", "known_error": "In our tests of r²SCAN, 11 of 136 crystals with a measured structure had an imaginary mode, and in 7 crystals whose lowest mode was at 20i to 73i cm⁻¹, VASP's lay within 9 cm⁻¹ of it. Those tests had phonopy's usual interpolation, and not this one, which hasn't been tested against measurement. It's least sure for the softest sound waves, which it can make too stiff or too soft, above all in layers, chains or molecules."}, "notes": ["The force constants are from frozen waves at 4 distinct wavevectors, on a superlattice that is at least 11 Å across.", "Its magnetic state has less symmetry than its space group, as has any distortion that comes with it, which can split modes, and where it makes two kinds of one named point, the softer is listed.", "The LO–TO splitting is from Born charges and ε∞ found by perturbation theory in our DFT code with PBEsol+U, on the crystal as relaxed in PBEsol+U, with a U of 6.2 eV on Ni, so the longitudinal modes and the highest frequency are less sure than the rest.", "The zone's boundary is listed only where a wave doubles the cell.", "A negative frequency is an imaginary one.", "The values leave out spin–orbit coupling.", "The remaining notes are on the crystal's structure and ground state.", "In our tests on oxides of divalent Mn or Ni, the gap in r²SCAN with a U was mostly too narrow, by up to 1.8 eV.", "r²SCAN+U can choose the wrong magnetic order, or give one to a crystal that really has none."], "caution": "Some of these results are doubtful; see the notes after them.", "structure": {"cell": {"a": 7.917}, "sites": [["Sr", "8c", 0.25, 0.25, 0.25], ["Ni", "4a", 0, 0, 0], ["Te", "4b", 0.5, 0.5, 0.5], ["O", "24e", 0.2583, 0, 0]], "relaxed_in": "r²SCAN+U (U = 2.4 eV on Ni)", "starting_structure": "a calculated one from the Materials Project"}, "values": {"has_imaginary_modes": true, "most_imaginary_frequency_cm-1": -132, "most_imaginary_at": "Γ", "highest_frequency_cm-1": 795, "optical_frequencies_at_gamma_cm-1": [-132, -130, -130, 125, 125, 125, 125, 125, 125, 236, 236, 237, 238, 239, 239, 355, 355, 355, 393, 393, 394, 611, 613, 688, 688, 689, 779], "frequencies_at_zone_boundary_cm-1": {"X": [-109, 96, 99, 99, 111, 111, 131, 131, 173, 176, 176, 178, 227, 228, 228, 264, 264, 265, 344, 344, 381, 381, 425, 441, 613, 690, 690, 697, 747, 774], "L": [65, 90, 91, 97, 99, 110, 111, 115, 128, 135, 135, 199, 201, 231, 233, 241, 276, 277, 357, 357, 369, 369, 417, 437, 647, 649, 665, 667, 769, 795]}, "dispersion_cm-1": {"(ζ, 0, 0)": {"ζ = 0": [-132, -130, -130, 0, 0, 0, 125, 125, 125, 125, 125, 165, 236, 237, 238, 239, 239, 285, 355, 355, 393, 393, 394, 419, 611, 613, 688, 689, 772, 779], "ζ = 1/2*": [-117, 65, 69, 76, 77, 112, 118, 118, 123, 126, 126, 190, 236, 238, 242, 248, 250, 253, 349, 350, 390, 391, 409, 429, 613, 648, 689, 690, 758, 784], "ζ = 1": [-107, 96, 99, 99, 111, 111, 131, 131, 172, 174, 176, 178, 225, 229, 229, 262, 264, 267, 344, 345, 381, 381, 424, 442, 614, 690, 691, 696, 748, 772]}, "(ζ, ζ, 0)": {"ζ = 0": [-132, -130, -130, 0, 0, 0, 125, 125, 125, 125, 125, 165, 236, 237, 238, 239, 239, 285, 355, 355, 393, 393, 394, 419, 611, 613, 688, 689, 772, 779], "ζ = 1/2*": [57, 86, 89, 92, 97, 107, 112, 124, 134, 134, 140, 180, 221, 238, 239, 242, 254, 285, 348, 353, 374, 377, 424, 431, 636, 648, 666, 691, 765, 788], "ζ = 1": [-109, 96, 99, 99, 111, 111, 131, 131, 173, 176, 176, 178, 227, 228, 228, 264, 264, 265, 344, 344, 381, 381, 425, 441, 613, 690, 690, 697, 747, 774]}, "(ζ, ζ, ζ)": {"ζ = 0": [-132, -130, -130, 0, 0, 0, 125, 125, 125, 125, 125, 165, 236, 237, 237, 239, 239, 286, 355, 355, 393, 393, 394, 419, 611, 613, 688, 689, 773, 779], "ζ = 1/4*": [-88, -65, -62, 63, 63, 113, 118, 119, 120, 131, 132, 159, 225, 234, 236, 257, 258, 271, 350, 350, 387, 387, 406, 428, 625, 627, 681, 682, 769, 789], "ζ = 1/2": [65, 90, 91, 97, 99, 110, 111, 115, 128, 135, 135, 199, 201, 231, 233, 241, 276, 277, 357, 357, 369, 369, 417, 437, 647, 649, 665, 667, 769, 795]}}, "density_of_states": {"bin_width_cm-1": 40, "percent_of_modes": [1, 3, 16, 13, 5, 10, 9, 1, 7, 7, 7, 0, 0, 0, 0, 3, 5, 5, 1, 6], "percent_imaginary": 2.8}, "mean_frequency_cm-1": null, "zero_point_energy_meV_per_atom": null, "vibrational_entropy_J_per_K_mol_atoms": null, "isochoric_heat_capacity_J_per_K_mol_atoms": null}, "measured": ["Measured on Sr2NiTeO6 (C2/m): highest zone-centre phonon 762 cm⁻¹ (powder, Raman)."], "ground_state": {"method": "r²SCAN+U", "program": "our DFT code", "energy_above_hull_meV_per_atom": 10, "magnetic_order": "antiferromagnetic"}, "notes_on_the_results": {"notes": ["For the interpolation, each force constant, apart from the dipoles' part, which is summed by Ewald's method, is shared among its pair's periodic images, with weights that fall as the seventh power of their distance, and the shares are then adjusted to meet Born and Huang's conditions of rotational invariance and zero stress. That leaves the modes at the superlattice's own wavevectors as they were calculated.", "There are imaginary modes at 3 of the 4 wavevectors that were calculated. The lowest calculated mode is 132i cm⁻¹ at Γ. It has 100% of its kinetic energy on O. O moves furthest. So the crystal would distort at 0 K, unless zero-point motion prevents it. Heat can make such a structure stable, which harmonic phonons can't show.", "The optical frequencies at Γ are without the shift of the longitudinal modes, which takes none above the highest.", "The sums over the modes don't count as values, since they need every mode to be real. With every imaginary mode, which is 2.8% of all, taken as a real one of the same size, the sums over the zone give a mean frequency of 312 cm⁻¹, a zero-point energy of 58.1 meV per atom, and at 298 K an entropy of 24.3 and a heat capacity of 20.0 J/(K·mol of atoms). The lowest gap in the spectrum runs from 289 to 342 cm⁻¹.", "The forces are those of its calculated antiferromagnetic order at 0 K.", "The dispersion's lines are in the reciprocal axes of the conventional cell, and run from Γ up to the wave that doubles the primitive cell. A point with * is interpolated, which is least sure for the lowest branches, and can make a real mode imaginary, or an imaginary one real. At ζ = 0 the longitudinal modes have their shift for that direction. The moments make some equivalent directions unlike. Each line is only one of those, and its indices don't say which.", "The remaining notes are on the crystal's structure and ground state.", "The crystal lies 10 meV per atom above another structure of this formula, one from the Materials Project in space group C2/m."]}, "run_times": {"this_property": ["Our DFT code, r²SCAN+U single point (20 atoms, 64 k-points, spin-polarised): 33 s on 4 vCPUs (AMD EPYC).", "Our DFT code, r²SCAN+U single point, 29 runs (spin-polarised): from 13 s (20 atoms, 64 k-points) to 36 s (40 atoms, 32 k-points) on 16 vCPUs (AMD EPYC), summing to 12 min.", "Our DFT code, PBEsol+U single point, 2 runs (20 atoms, spin-polarised): 13 s (36 k-points) and 28 s (150 k-points) on 4 vCPUs (AMD EPYC).", "Our DFT code, PBEsol+U relaxation (20 atoms, 36 k-points, spin-polarised, 5 steps): 18 s on 4 vCPUs (AMD EPYC).", "Our DFT code, PBEsol+U single point with band energies (20 atoms, 150 k-points, bands at 45 k-points, spin-polarised): 14 s on 16 vCPUs (AMD EPYC).", "Our DFT code, PBEsol+U single point with band energies (20 atoms, 150 k-points, bands at 12 k-points, spin-polarised): 29 s on 4 vCPUs (AMD EPYC).", "Our DFT code, PBEsol+U DFPT permittivity and Born charges with their ground state (20 atoms, 64 k-points, 240-point k-mesh for the field's response in a reduced basis, spin-polarised): 5.4 min on 16 vCPUs (AMD EPYC).", "phonopy, phonon spectrum and thermal properties from given force constants (10 atoms): 4 s on 4 vCPUs (AMD EPYC).", "phonopy, phonon spectrum and thermal properties from given force constants (10 atoms): 22 s on 1 vCPU (Intel Xeon).", "phonopy, phonon density of states from given force constants (10 atoms): 9 s on 1 vCPU (Intel Xeon).", "phonopy, phonon dispersion from given force constants (10 atoms): 1 s on 1 vCPU (Intel Xeon).", "Together these used 4.8 vCPU-hours."]}}